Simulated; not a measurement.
{"formula": "Pt2Si", "space_group": "I4/mmm", "property": "band gap", "method": {"name": "HSE06, without phonons or spin–orbit coupling", "program": "dft", "known_error": "In our tests HSE06 closed several narrow gaps, of up to 0.3 eV, and an optical one of 0.75 eV. A zero can also be false where the real crystal has a lower symmetry."}, "structure": {"cell": {"a": 3.945, "c": 5.952}, "sites": [["Pt", "4d", 0, 0.5, 0.25], ["Si", "2a", 0, 0, 0]], "relaxed_in": "r²SCAN", "starting_structure": "a measured one from the Crystallography Open Database"}, "values": {"band_gap_eV": 0.0, "band_gap_with_spin_orbit_eV": null}, "ground_state": {"method": "r²SCAN", "program": "dft", "energy_above_hull_meV_per_atom": 0, "band_gap_eV": 0.0, "band_gap_with_spin_orbit_eV": 0.0, "magnetic_order": "none"}, "notes_on_the_results": {"notes": ["HSE06 with spin–orbit coupling wasn't run, since so plain a metal would have no gap with it either."]}, "run_times": {"this_property": ["HSE06 single point with band energies (3 atoms, 7×7×7 k-mesh, bands at 6 k-points): 20 s on 16 vCPUs (Intel Xeon)."]}}